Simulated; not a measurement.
{"formula": "InAlN2", "space_group": "I-42d", "property": "point defect", "of": {"defect": "Al vacancy"}, "method": {"name": "HSE06 supercell at one k-point, with the atoms held where r²SCAN left them after a search in PBEsol, and corrected for its size", "program": "VASP 6.6.1, with our DFT code for the band gap and the permittivities, and pydefect 0.10.1 for the correction", "known_error": "This sort of defect wasn't checked systematically, but donors' levels deeper than 0.1 eV were 0.3 eV from measured ones on average, and anion vacancies' 0.5 eV."}, "notes": ["Charges from +3 to −3 were calculated, in a supercell of 80 atoms whose images lie 10.3 Å apart. There, at one mean-value k-point, away from Γ, VASP relaxed 43 defect structures with PBEsol, and then, with r²SCAN, the best at each charge that the defect held. A relaxation stops, often at its first step in the second functional, once it is predicted to gain under 4 meV more in the first or 8 meV in the second, and that gain is counted. One that runs out of steps may have up to 50 meV left. The size correction (after Kumagai and Oba) uses a static permittivity of 10.1 to 10.4 by axis.", "At a charge of −1 or above, the vacancy's holes can bond the anions around it in many ways. So further starting structures brought those anions together, or moved one towards the empty site. The most promising new structures, if any, were also relaxed in r²SCAN, and count where it finds them clearly lower. A still lower one isn't ruled out.", "The remaining notes are on the crystal's structure and ground state.", "The gap in r²SCAN is typically 20 to 30% too narrow, by our tests."], "caution": "Some of these results are doubtful; see the notes after them.", "values": {"host_band_gap_eV": 2.54, "stable_charges": [3, 2, 1, 0, -1, -2], "transition_levels": [{"charges": "+3/+2", "above_valence_band_eV": 0.86, "below_conduction_band_eV": 1.68}, {"charges": "+2/+1", "above_valence_band_eV": 1.38, "below_conduction_band_eV": 1.15}, {"charges": "+1/0", "above_valence_band_eV": 1.81, "below_conduction_band_eV": 0.73}, {"charges": "0/-1", "above_valence_band_eV": 2.05, "below_conduction_band_eV": 0.49}, {"charges": "-1/-2", "above_valence_band_eV": 2.12, "below_conduction_band_eV": 0.41}]}, "structure": {"cell": {"a": 4.707, "c": 9.184}, "sites": [["In", "4a", 0, 0, 0], ["Al", "4b", 0, 0, 0.5], ["N", "8d", 0.2985, 0.25, 0.125]], "relaxed_in": "r²SCAN", "starting_structure": "a calculated one from the Alexandria database"}, "ground_state": {"method": "r²SCAN", "program": "our DFT code", "energy_above_hull_meV_per_atom": 35, "magnetic_order": "none"}, "notes_on_the_results": {"notes": ["VASP then ran HSE06 on eight of the defect's structures and on the perfect cell, with the atoms held. Those are the states that were stable in r²SCAN or might become so, and the hybrid hasn't tested any other charge. The valence-band top is the perfect cell's highest level, moved by r²SCAN's step from its k-point to the true top, and the gap of 2.5 eV is HSE06's by our DFT code.", "A hybrid can put a charge's structures and spins in another order than r²SCAN does, and tends to favour bonds between anions. So any other one that r²SCAN had relaxed was to be repeated too, if by r²SCAN's differences of energy it would come within 0.2 eV of being stable in HSE06, or within 0.8 eV where it has more such bonds than r²SCAN's choice. That added two runs, at a charge of +1 and 0, but none of them changes the stable states.", "As the Fermi level rises through the gap, the defect's charge goes from +3 to +2, then +1, then 0, then −1, then −2. (+3/+2) lies 0.86 eV above the valence-band top and 1.68 eV below the conduction-band bottom. (+2/+1) lies 1.38 eV above the valence-band top and 1.15 eV below the conduction-band bottom. (+1/0) lies 1.81 eV above the valence-band top and 0.73 eV below the conduction-band bottom. (0/−1) lies 2.05 eV above the valence-band top and 0.49 eV below the conduction-band bottom. (−1/−2) lies 2.12 eV above the valence-band top and 0.41 eV below the conduction-band bottom.", "Counting from the valence-band top, the study from r²SCAN's energies, in the same gap, has (+3/+2) at 0.96 eV; (+2/+1) at 1.21 eV; (+1/0) at 1.65 eV; (0/−1) unsettled at 2.03 eV; (−1/−2) at 2.29 eV. That study's energy at a charge of 0 isn't plain r²SCAN's, whose self-interaction tends to spread a carrier. The trapped electron's energy is taken from its orbital, as calculated in the same structure without that carrier. Not all of that study's levels are settled.", "At a charge of −2, with one unpaired electron and 75% of the atoms' spin on one N, its 4 nearest N (at first 1.90 Å away) move about 0.25 Å outwards. At a charge of −1, with two unpaired electrons and 67% of the atoms' spin on two N, its 4 nearest N (at first 1.90 Å away) move about 0.25 Å outwards. At a charge of 0, with one unpaired electron and 65% of the atoms' spin on one N, one N atom nearby moves 2.2 Å, into the empty site, and then has 2 N at 1.41 Å. At a charge of +1, one N atom nearby moves 2.2 Å, into the empty site, and then has 2 N at 1.38 Å. At a charge of +2, with one unpaired electron and 54% of the atoms' spin on one N, one N atom nearby moves 2.3 Å, into the empty site, and then has 3 N at 1.43 to 1.45 Å.", "At a charge of +3, HSE06 leaves a force of 1.4 eV/Å, net of any in the perfect cell, on an atom, so that state might gain up to some tenths of an eV by relaxing. With self-interaction taken out, the study in r²SCAN traps an electron 0.88 eV from the conduction-band bottom, at a charge of 0. Methods can differ by half an eV or more on such a carrier, even on one structure.", "Each charge's spin was chosen at a k-point that splits degenerate levels, and in PBEsol unless another came close there, so a higher one may be the true one. At a charge of +2 it has in effect become N on Al's site beside a vacancy of N. No barrier to that change was calculated, so a plain vacancy may persist, with other levels. Only the nearest neighbours are listed, so longer bonds may be left out.", "The charges 0 and −1 are stable by 0.12 eV at most, which is within this method's error, so they may not all be stable. HSE06 often makes so wide a gap too narrow, by a few tenths of an eV or, in the widest, by over 2 eV, so levels may lie further from one edge or both than is given, and one just inside the true gap may be missed.", "The remaining notes are on the crystal's structure and ground state.", "Another structure of this formula, one from the Materials Project in space group Pna2_1, lies 22 meV per atom below the crystal."]}, "run_times": {"this_property": ["Our DFT code, r²SCAN single point (8 atoms, 5×5×5 k-mesh): 5 s on 4 vCPUs (AMD EPYC).", "Our DFT code, HSE06 single point (8 atoms, 5×5×5 k-mesh): 16 s on 16 vCPUs (AMD EPYC).", "Our DFT code, r²SCAN single point with band energies (8 atoms, 6×6×6 k-mesh, bands at 4 k-points): 7 s on 4 vCPUs (AMD EPYC).", "Our DFT code, r²SCAN DFPT Γ-point phonons, permittivity and Born charges with their ground state (8 atoms, 128 k-points, further k-points of its own for the field's response): 21 s on 16 vCPUs (AMD EPYC).", "pydefect, finite-size charge corrections, 60 runs: 1 to 5 s each on 4 vCPUs, summing to 2.4 min.", "Its runs, timed or not, include those on the perfect crystal, and the semilocal search for the defect's structures."]}}